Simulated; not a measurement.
{"formula": "Tb2Co(SO4)2(TeO3)2", "space_group": "P-1", "property": "magnetic ordering temperature, exchange couplings and magnons", "method": {"name": "r²SCAN+U (U = 2.3 eV on Co) fit to collinear orders' energies, with a classical Monte Carlo", "program": "Our DFT code and UppASD 6.0.2", "known_error": "On oxides and fluorides with a U it was mostly too low, and came within a quarter of the measured ordering temperature for 7 of 9 in our first test but only 1 of 11 in a second, where it gave 0.1 to 2 times the measured one, and it was far too high for a ferromagnetic iodide."}, "notes": ["These values belong to the calculated collinear order, which may well not be the real one, and another order would have others.", "The couplings are from the energies of collinear orders, with the relaxed crystal held. 14 runs were made, in cells of up to 42 atoms. The k-meshes have 18 to 27 points.", "The model leaves out anisotropy, which can hold a collinear order against a small gain.", "The Curie–Weiss temperature is much rougher than an ordering temperature, and can have the wrong sign where couplings compete.", "A coupling's neighbours are the number of such pairs that an atom of its first site has, on average.", "With the same couplings, quantum spins S would have mean-field and Curie–Weiss temperatures (S + 1)/S times as large as these classical ones.", "With a U the couplings and magnons may still be too strong. Classical spins order too low, which can hide that in the temperature.", "The values leave out spin–orbit coupling.", "The remaining notes are on the crystal's structure and ground state.", "Tb is calculated as trivalent, with its 4f electrons held in the core, so their moment and levels are left out. Its PAW file is pslibrary's, regenerated with an added f projector that was set by agreement with VASP.", "Tb's filled 4f level can really lie above the anions' bands, and narrow the gap greatly.", "VASP's runs for spin–orbit coupling didn't start from the ground state's filling of the orbitals, and with a U they may have ended in others.", "In our tests on oxides, the gap in r²SCAN with a U missed measured ones by 0.5 eV on average, and was about as often too wide as too narrow.", "The ground state's values with spin–orbit coupling are our DFT code's without it, plus the changes that VASP finds in r²SCAN+U, since our DFT code can't add it with our PAW files that hold 4f electrons in the core.", "r²SCAN+U can choose the wrong magnetic order, or give one to a crystal that really has none."], "caution": "Some of these results are doubtful; see the notes after them.", "structure": {"cell": {"a": 5.269, "b": 7.822, "c": 8.103, "alpha": 64.55, "beta": 72.84, "gamma": 85.87}, "sites": [["Tb", "2i", 0.0797, 0.251, 0.5181], ["Co", "1a", 0, 0, 0], ["Te", "2i", 0.4846, 0.727, 0.161], ["S", "2i", 0.2336, 0.7542, 0.7496], ["O", "2i", 0.0962, 0.593, 0.7558], ["O", "2i", 0.1288, 0.7745, 0.9292], ["O", "2i", 0.1785, 0.924, 0.5868], ["O", "2i", 0.2511, 0.5608, 0.3955], ["O", "2i", 0.2524, 0.9222, 0.1687], ["O", "2i", 0.2764, 0.1938, 0.7498], ["O", "2i", 0.4784, 0.2694, 0.2858]], "relaxed_in": "r²SCAN+U (U = 2.3 eV on Co)", "starting_structure": "a calculated one from the Materials Project"}, "values": {"curie_temperature_without_4f_moments_K": null, "mean_field_temperature_without_4f_moments_K": null, "curie_weiss_temperature_without_4f_moments_K": -2.3, "model_keeps_the_order": false, "magnon_bandwidth_meV": null, "mean_spins_with_what_they_induce_μB": {"Co": 3.0}, "chief_couplings": [{"pair": "Co–Co", "distance_Å": 5.27, "neighbours": 2, "J_meV": -0.29}, {"pair": "Co–Co", "distance_Å": 7.82, "neighbours": 2, "J_meV": 0.0}, {"pair": "Co–Co", "distance_Å": 8.1, "neighbours": 2, "J_meV": 0.0}, {"pair": "Co–Co", "distance_Å": 8.26, "neighbours": 2, "J_meV": 0.0}, {"pair": "Co–Co", "distance_Å": 8.51, "neighbours": 2, "J_meV": 0.0}, {"pair": "Co–Co", "distance_Å": 8.99, "neighbours": 2, "J_meV": 0.0}, {"pair": "Co–Co", "distance_Å": 9.11, "neighbours": 2, "J_meV": 0.0}]}, "ground_state": {"method": "r²SCAN+U", "program": "our DFT code", "energy_above_hull_meV_per_atom": 0, "magnetic_order_without_4f_moments": "ferromagnetic", "kind_of_order_is_decided_in_this_method": false}, "notes_on_the_results": {"notes": ["They are fitted to E = −Σ J e·e over pairs of unit vectors, so a positive J favours parallel spins. There are 7 couplings, out to 9.1 Å, which take in those of longer bonds. They have as many terms as there are energies, so nothing tests the fit. The 4f spins of Tb are left out, since those electrons are held in the core. So these results are for the other spins alone. In the real crystal the 4f spins couple to those, which can change the order, its temperature and its magnons, most where the other spins' own couplings are weak. One of the orders lies 0.59 meV per spin below the calculated order.", "All of one atom's couplings add up to: Co −0.59 meV.", "Cooled in UppASD, the model ends in another collinear order, 0.59 meV per spin below this order. In that state the Co–Co pairs at 5.27 Å that are parallel in this order have a mean cosine of −1.00, and the Co–Co pairs at 8.10 Å that are parallel in this order have a mean cosine of −0.99.", "In a classical Monte Carlo (UppASD) the cooled state orders at 0.16 K, against 2.3 K in mean field. Since that state isn't the collinear order that was calculated, neither of its temperatures is given as a value. Its couplings of over a twentieth of the strongest join the spins only into chains. The Monte Carlo's figure then rests on what little holds the order together, and on the shape of the sample that was simulated, so it isn't given as a value. Whether and where the real crystal orders would also depend on quantum fluctuations and on the anisotropy, which is left out.", "The remaining notes are on the crystal's structure and ground state.", "The magnetic order is undecided, since the lowest states are too close to rank with confidence.", "The gap depends on the order: in r²SCAN+U and on the same k-points, another state, with opposed spins and no net moment, has a gap that is 0.06 eV wider."]}, "run_times": {"this_property": ["Our DFT code, r²SCAN+U single point, 14 runs (42 atoms, spin-polarised): from 20 s (20 k-points) to 39 s (3×3×3 k-mesh) on 16 vCPUs (AMD EPYC), summing to 6.1 min.", "UppASD, classical Heisenberg Monte Carlo temperature scan with the model's ground state (1 spin and 7 couplings per cell, supercells of some thousands of spins): 16 s on 16 vCPUs (Intel Xeon).", "Together these used 1.7 vCPU-hours."]}}